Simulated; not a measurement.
{"property": "binding energies and charge levels of a defect pair", "host": "zinc-blende GaSb", "formula": "GaSb", "space_group": "F-43m", "defect": "Zn on a site of Ga next to a vacancy of Sb", "symbol": "Zn_Ga–v_Sb", "method": "The defects' values and the gaps are calculated by DFT, and not measured. The main ones are the hybrid HSE06's, with r²SCAN's beside them where those were obtained. The program is the DFT code, a plane-wave PAW code, at 420 eV, with one mean-value k-point in each supercell. In every functional the cell is held at r²SCAN's lattice, and the host's sites and the distances between them are r²SCAN's. At each charge r²SCAN relaxed many starts in the small cell (sites, bonds made or broken, spins and random moves), and the best of those in the main cell. HSE06 then relaxed the best few at the charges that might be stable, with further starts where a carrier might settle on one atom. In the main cell the lowest states' energies add r²SCAN's change from that k-point to a 2×2×2 mesh. Charged cells have Kumagai and Oba's correction (Phys. Rev. B 89, 195205), by our own code, with the static permittivity. Band edges are the perfect crystal's in the same functional, a hybrid's from a coarse mesh plus r²SCAN's change to a fine one, and they aren't shifted to the measured gap. As a check of the size, r²SCAN's lowest structures were relaxed again in the large cell. There is no spin–orbit coupling, dispersion term or vibrational energy. Each run's spin is collinear and fixed. Open shells with no net spin were tried only on dangling bonds in a covalent crystal, or where some moments had turned over by themselves. Holes on separate anions were mostly tried only with parallel spins, so their net spin is undecided.", "known_error": "Against 60 measured levels of pairs, most of them in Si and none a deep one in an oxide, this method's HSE06 missed by 0.09 eV on average and by at most 0.42, so close levels or spins may be in the wrong order, and 14 of the 60 came out metastable or at or beyond a band's edge. Against 18 measured binding energies HSE06 missed by 0.21 eV on average and by at most 0.74, nearly always binding too strongly. Other functionals' values weren't checked against measurements. Levels in wide-gap oxides and nitrides are probably less sure, since they move with the share of exact exchange. The large cell moved about 95% of r²SCAN's levels and bindings by 0.09 eV or less, though it tends to move a layered host's further. Searching 61 defects again, with three times the random moves, found a lower state in HSE06 for 5 of them, by 0.2 to 0.5 eV, and at 7 of 183 stable charges.", "definitions": "The two parts are nearest neighbours of their kinds of site, and an interstitial lies beside its partner or on an atom beside it. A binding energy is the separate parts' energy less the pair's, so it's positive where they attract. At a fixed charge the parts share it in the cheapest way that their counted states allow, which may leave a hole (h⁺) or an electron (e⁻) to the crystal. At a given Fermi level each has its own stable charge, and electrons come and go at that level. A neutral defect is the lowest of its neutral state and its charged ones with their carriers given to the crystal, at the band's edge or self-trapped. Each charge has the lowest sites, shape and spin that were found for it, so a level may join states on unlike sites. Levels are thermodynamic. Stable charges, structures and unlabelled values are HSE06's. A level at or just beyond an edge is of a localised state, and may lie inside the real gap, above all where HSE06's is too narrow. Another functional's values are for the same charges, from its own valence band, and may lie outside its own gap. They're left out where no such state was obtained in it, or its lowest isn't counted. A state isn't counted if a carrier has over 30% of its weight spread on the far half of the atoms, so shallow, hydrogen-like levels are missing, and such a donor or acceptor shows as charged across the gap. Nor is one in which the host breaks down at an extreme charge, by joining its anions with more holes than the parts bring or by further atoms leaving their sites, though most that have a milder charge's shape do count, as do most pairs with v_O at +2. Such states weren't searched in full. A state's energy is its cell's less the perfect cell's, with its electrons exchanged at the valence band's top and no reservoir for its atoms. Its nearest atoms are in Å from its middle. An atom's moment is the spin in its share of the cell, which can be a neighbour's dangling bond's. A small v is a vacancy.", "notes_with_values_in_HSE06_unless_they_name_another_method": ["Some of these results are doubtful; see the notes after them."], "band_gap_eV": {"HSE06": 0.76, "r2SCAN": 0.41}, "binding_energies": {"at_fixed_charge": [{"reaction": "Zn_Ga(-1) + v_Sb(+1) + 2 h⁺ → Zn_Ga–v_Sb(+2)", "binding_eV": {"HSE06": 0.82}}, {"reaction": "Zn_Ga(-1) + v_Sb(+1) → Zn_Ga–v_Sb(0)", "binding_eV": {"HSE06": 0.62, "r2SCAN": 0.57, "r2SCAN_in_the_large_cell": 0.56}}, {"reaction": "Zn_Ga(-1) + v_Sb(-1) → Zn_Ga–v_Sb(-2)", "binding_eV": {"HSE06": 0.32, "r2SCAN": 0.28, "r2SCAN_in_the_large_cell": 0.28}}], "by_fermi_level_in_HSE06": [{"fermi_level": "the valence band's top", "reaction": "Zn_Ga(-1) + v_Sb(+1) → Zn_Ga–v_Sb(+2) + 2 e⁻", "binding_eV": {"HSE06": 0.82}}, {"fermi_level": "mid-gap", "reaction": "Zn_Ga(-1) + v_Sb(+1) → Zn_Ga–v_Sb(0)", "binding_eV": {"HSE06": 0.62}}, {"fermi_level": "the conduction band's bottom", "reaction": "Zn_Ga(-1) + v_Sb(-1) → Zn_Ga–v_Sb(-2)", "doubt": "Undecided, since in HSE06 it would move by -1.1 eV with the rearranged states that aren't counted.", "binding_eV": {"HSE06": 0.32}}], "between_neutral_defects_in_HSE06": {"binding_eV": {"HSE06": 1.13}, "with_their_carriers_in_the_crystal": ["Zn_Ga(-1)"]}}, "stable_charges_in_HSE06": [2, 0, -2], "charge_transition_levels": [{"transition": "(+2/0)", "above_valence_band_eV": {"HSE06": 0.1, "r2SCAN": -0.13, "r2SCAN_in_the_large_cell": -0.13}, "below_conduction_band_in_HSE06_eV": 0.65}, {"transition": "(0/-2)", "above_valence_band_eV": {"HSE06": 0.55, "r2SCAN": 0.33, "r2SCAN_in_the_large_cell": 0.32}, "below_conduction_band_in_HSE06_eV": 0.21}], "levels_of_metastable_charges_between": [{"transition": "(+2/+1)", "above_valence_band_eV": {"HSE06": 0.27, "r2SCAN": 0.01}, "below_conduction_band_in_HSE06_eV": 0.49}, {"transition": "(0/-1)", "above_valence_band_eV": {"HSE06": 0.65, "r2SCAN": 0.41}, "below_conduction_band_in_HSE06_eV": 0.1}, {"transition": "(-1/-2)", "above_valence_band_eV": {"HSE06": 0.45, "r2SCAN": 0.26}, "below_conduction_band_in_HSE06_eV": 0.31}], "parts_alone": {"Zn_Ga": {"stable_charges_in_HSE06": [-1], "charge_transition_levels": []}, "v_Sb": {"stable_charges_in_HSE06": [1, -1], "charge_transition_levels": [{"transition": "(+1/-1)", "above_valence_band_eV": {"HSE06": 0.4, "r2SCAN": 0.19, "r2SCAN_in_the_large_cell": 0.18}, "below_conduction_band_in_HSE06_eV": 0.36}], "levels_of_metastable_charges_between": [{"transition": "(+1/0)", "above_valence_band_eV": {"HSE06": 0.51, "r2SCAN": 0.27, "r2SCAN_in_the_large_cell": 0.27}, "below_conduction_band_in_HSE06_eV": 0.25}, {"transition": "(0/-1)", "above_valence_band_eV": {"HSE06": 0.29, "r2SCAN": 0.12, "r2SCAN_in_the_large_cell": 0.09}, "below_conduction_band_in_HSE06_eV": 0.46}], "levels_at_or_just_beyond_an_edge_in_HSE06": [{"transition": "(+3/+1)", "above_valence_band_eV": {"HSE06": -0.08, "r2SCAN": -0.31, "r2SCAN_in_the_large_cell": -0.31}, "below_conduction_band_in_HSE06_eV": 0.84}, {"transition": "(-1/-2)", "above_valence_band_eV": {"HSE06": 0.83, "r2SCAN": 0.61, "r2SCAN_in_the_large_cell": 0.59}, "below_conduction_band_in_HSE06_eV": -0.07}]}}, "states": [{"method": "HSE06, with r²SCAN's change to the finer mesh in its energy", "charge": 2, "stable_for_fermi_levels_eV": [0.0, 0.1], "net_spin_μB": 0, "structure": "One Zn lies 0.49 Å from a 4-fold site of Ga, with 3 Sb at 2.57 to 2.58 Å. A 4-fold site of Sb is empty, 3.14 Å from the Zn.", "energy_eV": {"HSE06": 6956.002}, "of_which_Kumagai_Oba_correction_eV": 0.111, "nearest_atoms": ["Zn 0.91 -0.91 0.91", "Sb 2.17 0.95 2.17", "Sb 2.17 -2.17 -0.95", "Sb -0.95 -2.17 2.17", "Ga -2.76 -0.97 -2.76", "Ga -2.76 2.76 0.97", "Ga 0.97 2.76 -2.76"]}, {"method": "HSE06, with r²SCAN's change to the finer mesh in its energy", "charge": 1, "stable_for_fermi_levels_eV": null, "net_spin_μB": 1, "structure": "One Zn lies 0.43 Å from a 4-fold site of Ga, with 3 Sb at 2.58 to 2.59 Å. A 4-fold site of Sb is empty, 3.09 Å from the Zn. Its largest moments, in μB, are 0.46 on Ga.", "energy_eV": {"HSE06": 6956.272}, "of_which_Kumagai_Oba_correction_eV": -0.012}, {"method": "HSE06, with r²SCAN's change to the finer mesh in its energy", "charge": 0, "stable_for_fermi_levels_eV": [0.1, 0.55], "net_spin_μB": 0, "structure": "One Zn lies 0.44 Å from a 4-fold site of Ga, with 3 Sb at 2.58 Å. A 4-fold site of Sb is empty, 3.09 Å from the Zn.", "energy_eV": {"HSE06": 6956.207}, "of_which_Kumagai_Oba_correction_eV": 0, "nearest_atoms": ["Zn 0.89 -0.89 0.89", "Ga -2.36 1.95 0.17", "Ga -2.36 -0.17 -1.95", "Sb -0.94 -2.18 2.18", "Sb 2.19 -2.18 -0.92", "Sb 2.19 0.92 2.18", "Ga 0.92 2.70 -2.70"], "next_state_found": {"method": "HSE06, with r²SCAN's change to the finer mesh in its energy", "higher_by_eV": {"HSE06": 0.09}, "net_spin_μB": 0, "structure": "One Zn lies 0.39 Å from a 4-fold site of Ga, with 3 Sb at 2.58 to 2.59 Å. A 4-fold site of Sb is empty, 3.04 Å from the Zn."}}, {"method": "HSE06, with r²SCAN's change to the finer mesh in its energy", "charge": -1, "stable_for_fermi_levels_eV": null, "net_spin_μB": 1, "structure": "One Zn lies 0.40 Å from a 4-fold site of Ga, with 3 Sb at 2.58 to 2.59 Å. A 4-fold site of Sb is empty, 3.06 Å from the Zn. Its largest moments, in μB, are 0.41 on Ga.", "energy_eV": {"HSE06": 6956.86}, "of_which_Kumagai_Oba_correction_eV": 0.141}, {"method": "HSE06, with r²SCAN's change to the finer mesh in its energy", "charge": -2, "stable_for_fermi_levels_eV": [0.55, 0.76], "net_spin_μB": 0, "structure": "One Ga lies between the sites, with 2 Ga at 2.57 to 2.58 Å and 1 Sb at 2.85 Å. One Zn lies 0.44 Å from a 4-fold site of Ga, with 3 Sb at 2.59 Å. A 4-fold site of Sb is empty, 1.18 Å from the Ga and 3.09 Å from the Zn. A 4-fold site of Ga is empty, 1.90 Å from the Ga and 4.69 Å from the Zn. The two empty sites are 2.66 Å apart. Those two atoms are 4.14 Å apart.", "energy_eV": {"HSE06": 6957.309}, "of_which_Kumagai_Oba_correction_eV": 0.407, "nearest_atoms": ["Ga -0.68 -0.69 0.89", "Zn 1.92 1.93 -0.99", "Sb -2.71 0.01 -2.01", "Sb 0.04 -2.69 -2.01", "Ga -1.46 1.48 2.05", "Ga 1.47 -1.46 2.08", "Sb -2.70 -2.69 0.88", "Sb 3.20 0.08 -2.27", "Sb 0.07 3.20 -2.27", "Sb 3.22 3.23 0.84"], "next_state_found": {"method": "HSE06, with r²SCAN's change to the finer mesh in its energy", "higher_by_eV": {"HSE06": 0.17}, "net_spin_μB": 0, "structure": "One Zn lies 0.38 Å from a 4-fold site of Ga, with 3 Sb at 2.58 to 2.60 Å. A 4-fold site of Sb is empty, 3.03 Å from the Zn. Of the host's other atoms, these have drawn together: Ga–Ga from 4.34 to 2.81 Å."}}, {"method": "HSE06, with r²SCAN's change to the finer mesh in its energy", "charge": -3, "stable_for_fermi_levels_eV": null, "net_spin_μB": 1, "structure": "One Zn lies 0.34 Å from a 4-fold site of Ga, with 3 Sb at 2.59 to 2.60 Å. A 4-fold site of Sb is empty, 2.99 Å from the Zn. Of the host's other atoms, these have drawn together: Ga–Ga from 4.34 to 2.90 Å. Its largest moments, in μB, are 0.16 on Ga and 0.15 on Ga.", "energy_eV": {"HSE06": 6958.443}, "of_which_Kumagai_Oba_correction_eV": 0.775}], "search": {"charges_tried": [-4, -3, -2, -1, 0, 1, 2, 3, 4], "r2SCAN_relaxations_in_the_small_cell": 338, "r2SCAN_relaxations_in_the_main_cell": 88, "HSE06_relaxations": 22}, "host_crystal": {"lattice": "relaxed in r²SCAN", "primitive_cell_Å": ["3.0663 -3.0663 0.0000", "-3.0662 0.0000 -3.0659", "3.0663 3.0663 0.0000"], "atoms_Å": ["Ga 3.0663 3.0663 0.0000", "Sb 1.5332 -1.5332 -1.5330"], "static_permittivity_in_r2SCAN_xx_yy_zz": [16.8, 16.8, 16.8], "supercells": {"small": {"atoms": 64, "nearest_image_Å": 12.3}, "main": {"atoms": 216, "nearest_image_Å": 18.4, "matrix": [[3, 6, 3], [3, 0, 3], [3, 0, -3]], "k_point": [0.23, -0.23, -0.25]}, "large": {"atoms": 384, "nearest_image_Å": 24.5}}}, "notes_on_the_results": {"notes_with_values_in_HSE06_unless_they_name_another_method": ["Zn_Ga–v_Sb(-2) has more of the host's atoms off their sites than at +2, so its further carriers may be held by the rearranged host as much as by the defect.", "v_Sb(-1) is metastable: in r²SCAN the same atoms are 0.49 eV lower as another defect, which isn't counted and wasn't itself searched. There: One Ga lies 0.33 Å from a 4-fold site of Sb, with 3 Ga at 2.44 to 2.47 Å. A 4-fold site of Ga is empty, 2.99 Å from the Ga.", "v_Sb(-2) is metastable: in r²SCAN the same atoms are 0.91 eV lower as another defect, which isn't counted and wasn't itself searched. There: One Ga lies 0.34 Å from a 4-fold site of Sb, with 3 Ga at 2.44 to 2.45 Å. A 4-fold site of Ga is empty, 3.00 Å from the Ga. Its largest moments, in μB, are 0.11 on Sb and 0.10 on Sb.", "In HSE06, for Fermi levels from 0.31 to 0.76 eV, the atoms of v_Sb are lowest at the charge -3, by up to 1.06 eV, with an atom on or near another's site. That is taken as another defect and isn't counted, so the charges that are given as stable there are only metastable. There: One Ga lies 0.33 Å from a 4-fold site of Sb, with 3 Ga at 2.45 Å. A 4-fold site of Ga is empty, 2.98 Å from the Ga."]}, "run_times": ["search of many r²SCAN relaxations, four at a time, in the small cell, 14 runs (63 to 64 atoms): 606 to 3,351 s each on 16 vCPUs (AMD EPYC).", "r²SCAN relaxation, in the main cell, 90 runs: 6 to 33 s each on one H100.", "HSE06 band edges, in the primitive cell (2 atoms): 10 s on 32 vCPUs (AMD EPYC).", "r²SCAN band edges, in the primitive cell, 2 runs (2 atoms): 6 to 26 s each on 32 vCPUs (AMD EPYC).", "HSE06 relaxation, in the main cell, 23 runs: 19 to 122 s each on one H100.", "r²SCAN single point, in the main cell on 2×2×2 k-points, 25 runs: 13 to 27 s each on one H100.", "r²SCAN single point, in the main cell, 11 runs: 6 to 10 s each on one H100.", "r²SCAN relaxation, in the large cell, 4 runs: 14 to 22 s each on one H100."]}